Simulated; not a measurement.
{"formula": "Na2Ti2As2O", "space_group": "I4/mmm", "property": "relaxed structure and ground state", "method": {"name": "r²SCAN+D3", "program": "dft", "in_general": "The crystal is relaxed with density functional theory in a plane-wave PAW code, using r²SCAN+D3, with spin. That is r²SCAN, a meta-GGA functional, with the D3(BJ) correction for dispersion forces. DFT starts from a learned potential's guess (PET-MAD or PET-OMat) where that lies near the starting structure, and from the starting structure too where the guess goes far. A few collinear magnetic orders are tried wherever a moment survives, and the relaxation keeps the starting symmetry unless such an order lowers it. All this is at 0 K, for perfectly ordered crystals, without zero-point energy, spin–orbit coupling or a Hubbard U. D3 adds an attraction between pairs of atoms, whose strength goes by their elements and their numbers of neighbours. It is used with Becke–Johnson damping and without its three-body term. D4 has one, but its pair terms differ too, since they depend on charges and have other fitted numbers. In the binding between layers, chains or molecules, that difference outweighed the triples in about half of 38 crystals that we compared. For some elements the pairs' strength can change abruptly with the number of neighbours, which put steps of up to 75 meV per atom in the energies of their measured crystals as we scaled the cells. Such steps turned up with Cr, Mn, Fe, Co, Ni, Ge, Mo, Tc, Ru, Pd, In, Sn, W, Re, Tl and Pb, though seldom with some of them."}, "caution": "Some of these results are doubtful; see the notes after them.", "structure": {"cell": {"a": 4.045, "c": 15.002}, "sites": [["Na", "4e", 0, 0, 0.1816], ["Ti", "4c", 0, 0.5, 0], ["As", "4e", 0, 0, 0.3804], ["O", "2a", 0, 0, 0]], "relaxed_in": "r²SCAN+D3", "starting_structure": "a calculated one from the Materials Project", "before_relaxation": {"space_group": "I4/mmm", "cell": {"a": 4.07, "c": 15.477}, "sites": [["Na", "4e", 0, 0, 0.182], ["Ti", "4c", 0, 0.5, 0], ["As", "4e", 0, 0, 0.3825], ["O", "2a", 0, 0, 0]]}}, "values": {"volume_Å3_per_atom": 17.53, "density_g_per_cm3": 4.16, "formation_energy_eV_per_atom": -1.455, "band_gap_eV": 0.18, "least_direct_gap_eV": 0.31, "magnetic_order": "antiferromagnetic", "net_spin_moment_μB_per_formula_unit": 0.0, "largest_atomic_spin_moment_μB": 0.47}, "notes_on_the_results": {"notes": ["Relaxed Na₂Ti₂As₂O: space group I4/mmm, 7 atoms in the primitive cell, 17.53 Å³ per atom, 4.16 g/cm³", "Neighbours: Na has 1 O at 2.72 Å and 5 As (1 at 2.98 and 4 at 3.01 Å) [NaOAs₅ octahedron, angles 72 to 108°]. Ti has 2 O at 2.02 Å (180° apart), 4 As at 2.70 Å and 4 Ti at 2.86 Å [TiO₂As₄ octahedron, angles 83 to 97°]. As has 4 Ti at 2.70 Å and 5 Na (1 at 2.98 and 4 at 3.01 Å). O has 4 Ti at 2.02 Å and 2 Na at 2.72 Å. The shortest Na–Ti distance is 3.39 Å and Na–Na 3.52 Å.", "Formation energy: −1.455 eV per atom, from bcc Na (space group Im-3m), ω-Ti (space group P6/mmm; r²SCAN+D3 puts this form 22 meV per atom lower than hcp Ti), grey As (space group R-3m) and O₂ molecules.", "Magnetism: antiferromagnetic, with no net moment. Spins are opposed in half of the Ti–Ti pairs at 2.86 Å and in half at 4.04 Å. The pairs that O bridges at over 140° are Ti–O–Ti at 4.04 Å (180°), all opposed. The moments within atomic spheres, whose radii are about 0.4 of each atom's shortest bond and so grow with it, are Ti ±0.47; As ±0.05 and 0.00 μB.", "This is the lowest state found from nine collinear starts. On the structure relaxed from parallel spins, rougher runs with fewer k-points give the states these energies in meV per Ti, by the share of Ti–Ti pairs that are opposed: this order (half at 2.86 Å, half at 4.05 Å and half at 7.49 Å), −14.6; parallel, 0; none at 2.86 Å, none at 4.05 Å and all at 7.49 Å, +0.2; all at 2.86 Å, none at 4.05 Å and none at 7.49 Å (0.2 μB on Ti), +16.1; half at 2.86 Å, all at 4.05 Å and none at 7.49 Å (0.2 μB on Ti), +32. With each relaxed and with the full k-points, this state lies 20 meV per Ti below parallel spins. The list leaves out further states, from −0.7 up.", "This order shifts atoms by up to 0.03 Å, which is averaged out in the structure above.", "Band gap (r²SCAN+D3): 0.18 eV, indirect. The least direct gap is 0.31 eV. That is in the zone of the magnetic cell, which is 4 times as large as the crystal's primitive cell and folds its bands."]}, "run_times": {"this_calculation": ["The learned potential PET-MAD, first guess at the structure, which DFT may not use (7 atoms): 23 s on 4 vCPUs (AMD EPYC).", "r²SCAN+D3 single point, 8 runs: from 4 s (7 atoms, 243 k-points, light settings) to 26 s (14 atoms, 144 k-points, spin-polarised, light settings) on 4 vCPUs, summing to 76 s.", "r²SCAN+D3 single point, 7 runs (spin-polarised): from 8 s (14 atoms, 144 k-points, light settings) to 30 s (28 atoms, 72 k-points, light settings) on 16 vCPUs, summing to 1.9 min.", "r²SCAN+D3 relaxation, 4 runs (spin-polarised): from 16 s (14 atoms, 392 k-points, 4 steps) to 46 s (28 atoms, 45 k-points, 5 steps) on 16 vCPUs, summing to 1.7 min.", "r²SCAN+D3 single point with band energies, 3 runs (28 atoms, 100 k-points, spin-polarised): from 25 s (bands at 30 k-points) to 83 s (bands at 53 k-points) on 16 vCPUs, summing to 3.1 min.", "s-dftd3, D3 dispersion energies at several volumes (7 atoms): 1 s on 4 vCPUs (AMD EPYC).", "Together these used 1.9 vCPU-hours."]}}